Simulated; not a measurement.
{"series": "Core levels after a step on hydroxylated anatase TiO₂(001), with 4.7 terminal OH per nm²: HY replaces a surface OH with Y, releasing H₂O", "what_changes": "the molecule HY", "about": "These values are gathered from the members' own records, and the series may have further members that aren't given here. A pair of members is compared in the methods that have both. The methods disagree on it if two put it in opposite orders, each by more than any stated margin, and it's otherwise too close to tell if one is within that margin. Signs are counted likewise. A percentage is null where the mean size is within the margin. Agreement between methods doesn't show that they're right.", "quantities": [{"quantity": "O 1s binding energy from the clean face's vacuum level, in eV", "methods_and_checks": ["Plane-wave PAW DFT in VASP 6.6.1, as the difference of total energies with and without a core hole, corrected on a surface for the hole's periodic images. Each functional takes the same structure, which r²SCAN+rVV10 in our DFT code relaxed, mostly from a learned potential's proposal. Each element's binding energies are tied to one measured line, so the functionals' agreement on their size shows little, and it's their changes between members that test them. The runs have a frozen core, and on our test molecules r²SCAN's 2p shifts of Al, Si, P and S were on average 6 to 7% larger than all-electron PySCF's, by up to 0.6 eV, and some metals' were off by as large a share or more. A small shift whose initial- and final-state parts nearly cancel can be off by a larger one. A member with unlike atoms of an element gives the sort that its note names. Unless the quantity names an element, that atom can be of another element from one member to the next, as the one that binds comes first. Outside metals each face has its own zero, its vacuum level, so a change of binding energy between faces includes that of their potentials, and spectra wouldn't show it as it stands. Members can differ in their site and coverage, and their own records have the known errors."], "members": [{"member": "AcOH", "note": "1s of O in C2H3O2, bonded to C, and to Ti of the surface", "r²SCAN": 537.4, "HSE06": 537.43, "PBEsol": 537.41}, {"member": "CF₃COOH", "note": "1s of O in C2F3O2, bonded to C, and to Ti of the surface; its sort is unchecked against measurements", "r²SCAN": 537.75, "HSE06": 537.78, "PBEsol": 537.73}, {"member": "EtOH", "note": "1s of O in C2H5O, bonded to C, and to Ti of the surface", "r²SCAN": 536.8, "HSE06": 536.82, "PBEsol": 536.9}, {"member": "HCOOH", "note": "1s of O in CHO2, bonded to C, and to Ti of the surface", "r²SCAN": 538.1, "HSE06": 538.16, "PBEsol": 538.04}, {"member": "H₂O₂", "note": "1s of O in HO2, bonded to O, and to Ti of the surface; its own record has a doubt. Its energy was slow to settle, probably as electrons drifted into a level that the hole pulls down, so every functional's value may include some or all of that transfer.", "r²SCAN": 537.97, "HSE06": 538.08, "PBEsol": 538.03}, {"member": "MeOH", "note": "1s of O in CH3O, bonded to C, and to Ti of the surface", "r²SCAN": 536.98, "HSE06": 537.0, "PBEsol": 537.07}, {"member": "MeSO₃H", "note": "1s of O in CH3O3S, bonded to S, and to Ti of the surface; its sort is unchecked against measurements", "r²SCAN": 537.84, "HSE06": 537.92, "PBEsol": 537.78}, {"member": "tBuOH", "note": "1s of O in C4H9O, bonded to C, and to Ti of the surface", "r²SCAN": 536.55, "HSE06": 536.56, "PBEsol": 536.66}], "agreement": {"margin": 0.1, "all methods": {"on_each_member's_sign": {"agree": 8, "disagree": 0}, "on_each_pair's_order": {"agree": 26, "disagree": 0, "too_close_to_tell": 2}}, "HSE06 against r²SCAN": {"on_each_member's_sign": {"agree": 8, "disagree": 0}, "on_each_pair's_order": {"agree": 26, "disagree": 0, "too_close_to_tell": 2}, "mean_difference": 0.045, "mean_absolute_difference_as_percent_of_the_mean_size": 0.0, "mean_absolute_difference_in_changes_between_members_as_percent_of_their_mean_size": 5.7}, "PBEsol against r²SCAN": {"on_each_member's_sign": {"agree": 8, "disagree": 0}, "on_each_pair's_order": {"agree": 26, "disagree": 0, "too_close_to_tell": 2}, "mean_difference": 0.0287, "mean_absolute_difference_as_percent_of_the_mean_size": 0.0, "mean_absolute_difference_in_changes_between_members_as_percent_of_their_mean_size": 12.1}}}, {"quantity": "C 1s binding energy from the clean face's vacuum level, in eV", "methods_and_checks": ["Plane-wave PAW DFT in VASP 6.6.1, as the difference of total energies with and without a core hole, corrected on a surface for the hole's periodic images. Each functional takes the same structure, which r²SCAN+rVV10 in our DFT code relaxed, mostly from a learned potential's proposal. Each element's binding energies are tied to one measured line, so the functionals' agreement on their size shows little, and it's their changes between members that test them. The runs have a frozen core, and on our test molecules r²SCAN's 2p shifts of Al, Si, P and S were on average 6 to 7% larger than all-electron PySCF's, by up to 0.6 eV, and some metals' were off by as large a share or more. A small shift whose initial- and final-state parts nearly cancel can be off by a larger one. A member with unlike atoms of an element gives the sort that its note names. Unless the quantity names an element, that atom can be of another element from one member to the next, as the one that binds comes first. Outside metals each face has its own zero, its vacuum level, so a change of binding energy between faces includes that of their potentials, and spectra wouldn't show it as it stands. Members can differ in their site and coverage, and their own records have the known errors."], "members": [{"member": "AcOH", "note": "1s of C in C2H3O2, bonded to 2 O and C; its own record has a doubt. Its energy was slow to settle, probably as electrons drifted into a level that the hole pulls down, so every functional's value may include some or all of that transfer.", "HSE06": 294.61, "PBEsol": 294.15}, {"member": "CF₃COOH", "note": "1s of C in C2F3O2, bonded to 2 O and C; its own record has a doubt; its sort is unchecked against measurements. Its energy was slow to settle, probably as electrons drifted into a level that the hole pulls down, so every functional's value may include some or all of that transfer.", "r²SCAN": 294.55, "HSE06": 294.89, "PBEsol": 294.34}, {"member": "EtOH", "note": "1s of C in C2H5O, bonded to 2 H, O and C", "r²SCAN": 291.7, "HSE06": 291.77, "PBEsol": 291.66}, {"member": "EtSH", "note": "1s of C in C2H5S, bonded to 2 H, C and S; its sort is unchecked against measurements", "r²SCAN": 290.37, "HSE06": 290.41, "PBEsol": 290.34}, {"member": "HCOOH", "note": "1s of C in CHO2, bonded to H and 2 O; its own record has a doubt. Its energy was slow to settle, probably as electrons drifted into a level that the hole pulls down, so every functional's value may include some or all of that transfer.", "HSE06": 295.08, "PBEsol": 294.39}, {"member": "MeOH", "note": "1s of C in CH3O, bonded to 3 H and O", "r²SCAN": 291.66, "HSE06": 291.7, "PBEsol": 291.57}, {"member": "MeSO₃H", "note": "1s of C in CH3O3S, bonded to 3 H and S; its sort is unchecked against measurements", "r²SCAN": 291.16, "HSE06": 291.28, "PBEsol": 291.06}, {"member": "aniline", "note": "1s of C in C6H6N, bonded to N and 2 C", "r²SCAN": 290.71, "HSE06": 290.82, "PBEsol": 290.73}, {"member": "tBuOH", "note": "1s of C in C4H9O, bonded to O and 3 C", "r²SCAN": 291.8, "HSE06": 291.91, "PBEsol": 291.86}]}, {"quantity": "shift from the substrate's own line, of a surface atom that the species has changed, in eV", "methods_and_checks": ["Plane-wave PAW DFT in VASP 6.6.1, as the difference of total energies with and without a core hole, corrected on a surface for the hole's periodic images. Each functional takes the same structure, which r²SCAN+rVV10 in our DFT code relaxed, mostly from a learned potential's proposal. Each element's binding energies are tied to one measured line, so the functionals' agreement on their size shows little, and it's their changes between members that test them. The runs have a frozen core, and on our test molecules r²SCAN's 2p shifts of Al, Si, P and S were on average 6 to 7% larger than all-electron PySCF's, by up to 0.6 eV, and some metals' were off by as large a share or more. A small shift whose initial- and final-state parts nearly cancel can be off by a larger one. A member with unlike atoms of an element gives the sort that its note names. Unless the quantity names an element, that atom can be of another element from one member to the next, as the one that binds comes first. Outside metals each face has its own zero, its vacuum level, so a change of binding energy between faces includes that of their potentials, and spectra wouldn't show it as it stands. Members can differ in their site and coverage, and their own records have the known errors."], "members": [{"member": "AcOH", "note": "2p3/2 of surface Ti bonded to 4 O, and to O of the species", "r²SCAN": -0.18, "HSE06": -0.23, "PBEsol": -0.15}, {"member": "CF₃COOH", "note": "2p3/2 of surface Ti bonded to 4 O, and to O of the species; its sort is unchecked against measurements", "r²SCAN": -0.07, "HSE06": -0.11, "PBEsol": -0.05}, {"member": "EtOH", "note": "2p3/2 of surface Ti bonded to 4 O, and to O of the species", "r²SCAN": -0.32, "HSE06": -0.43, "PBEsol": -0.28}, {"member": "EtSH", "note": "2p3/2 of surface Ti bonded to 4 O, and to S of the species; its sort is unchecked against measurements", "r²SCAN": -0.7, "HSE06": -0.89, "PBEsol": -0.63}, {"member": "HCOOH", "note": "2p3/2 of surface Ti bonded to 5 O, and to O of the species", "r²SCAN": 0.13, "HSE06": 0.12, "PBEsol": 0.13}, {"member": "H₂O₂", "note": "2p3/2 of surface Ti bonded to 4 O, and to 2 O of the species", "r²SCAN": -0.34, "HSE06": -0.48, "PBEsol": -0.3}, {"member": "H₂S", "note": "2p3/2 of surface Ti bonded to 4 O, and to S of the species; its sort is unchecked against measurements", "r²SCAN": -0.49, "HSE06": -0.68, "PBEsol": -0.42}, {"member": "MeOH", "note": "2p3/2 of surface Ti bonded to 4 O, and to O of the species", "r²SCAN": -0.31, "HSE06": -0.43, "PBEsol": -0.26}, {"member": "MeSO₃H", "note": "2p3/2 of surface Ti bonded to 5 O, and to O of the species; the mean of 1 at -0.32 and 1 at 0.14 in r²SCAN; its sort is unchecked against measurements", "r²SCAN": -0.09, "HSE06": -0.14, "PBEsol": -0.09}, {"member": "N₂H₄", "note": "2p3/2 of surface Ti bonded to 4 O, and to 2 N of the species", "r²SCAN": -0.69, "HSE06": -0.94, "PBEsol": -0.6}, {"member": "aniline", "note": "2p3/2 of surface Ti bonded to 4 O, and to N of the species", "r²SCAN": -1.13, "HSE06": -1.41, "PBEsol": -0.97}, {"member": "tBuOH", "note": "2p3/2 of surface Ti bonded to 4 O, and to O of the species", "r²SCAN": -0.37, "HSE06": -0.48, "PBEsol": -0.31}], "agreement": {"margin": 0.1, "all methods": {"on_each_member's_sign": {"agree": 10, "disagree": 0, "too_close_to_tell": 2}, "on_each_pair's_order": {"agree": 56, "disagree": 0, "too_close_to_tell": 10}}, "HSE06 against r²SCAN": {"on_each_member's_sign": {"agree": 10, "disagree": 0, "too_close_to_tell": 2}, "on_each_pair's_order": {"agree": 57, "disagree": 0, "too_close_to_tell": 9}, "mean_difference": -0.128, "mean_absolute_difference_as_percent_of_the_mean_size": 32.0, "mean_absolute_difference_in_changes_between_members_as_percent_of_their_mean_size": 26.1}, "PBEsol against r²SCAN": {"on_each_member's_sign": {"agree": 10, "disagree": 0, "too_close_to_tell": 2}, "on_each_pair's_order": {"agree": 56, "disagree": 0, "too_close_to_tell": 10}, "mean_difference": 0.0525, "mean_absolute_difference_as_percent_of_the_mean_size": 13.1, "mean_absolute_difference_in_changes_between_members_as_percent_of_their_mean_size": 12.5}}}, {"quantity": "S 2p3/2 binding energy from the clean face's vacuum level, in eV", "methods_and_checks": ["Plane-wave PAW DFT in VASP 6.6.1, as the difference of total energies with and without a core hole, corrected on a surface for the hole's periodic images. Each functional takes the same structure, which r²SCAN+rVV10 in our DFT code relaxed, mostly from a learned potential's proposal. Each element's binding energies are tied to one measured line, so the functionals' agreement on their size shows little, and it's their changes between members that test them. The runs have a frozen core, and on our test molecules r²SCAN's 2p shifts of Al, Si, P and S were on average 6 to 7% larger than all-electron PySCF's, by up to 0.6 eV, and some metals' were off by as large a share or more. A small shift whose initial- and final-state parts nearly cancel can be off by a larger one. A member with unlike atoms of an element gives the sort that its note names. Unless the quantity names an element, that atom can be of another element from one member to the next, as the one that binds comes first. Outside metals each face has its own zero, its vacuum level, so a change of binding energy between faces includes that of their potentials, and spectra wouldn't show it as it stands. Members can differ in their site and coverage, and their own records have the known errors."], "members": [{"member": "EtSH", "note": "2p3/2 of S in C2H5S, bonded to C, and to Ti of the surface; its sort is unchecked against measurements", "r²SCAN": 167.06, "HSE06": 167.12, "PBEsol": 167.14}, {"member": "H₂S", "note": "2p3/2 of S in SH, bonded to H, and to Ti of the surface; its sort is unchecked against measurements", "r²SCAN": 167.43, "HSE06": 167.5, "PBEsol": 167.45}, {"member": "MeSO₃H", "note": "2p3/2 of S in CH3O3S, bonded to 3 O and C; its sort is unchecked against measurements", "r²SCAN": 174.11, "HSE06": 174.38, "PBEsol": 173.68}], "agreement": {"margin": 0.1, "all methods": {"on_each_member's_sign": {"agree": 3, "disagree": 0}, "on_each_pair's_order": {"agree": 3, "disagree": 0}}, "HSE06 against r²SCAN": {"on_each_member's_sign": {"agree": 3, "disagree": 0}, "on_each_pair's_order": {"agree": 3, "disagree": 0}, "mean_difference": 0.133, "mean_absolute_difference_as_percent_of_the_mean_size": 0.1, "mean_absolute_difference_in_changes_between_members_as_percent_of_their_mean_size": 3.0}, "PBEsol against r²SCAN": {"on_each_member's_sign": {"agree": 3, "disagree": 0}, "on_each_pair's_order": {"agree": 3, "disagree": 0}, "mean_difference": -0.11, "mean_absolute_difference_as_percent_of_the_mean_size": 0.1, "mean_absolute_difference_in_changes_between_members_as_percent_of_their_mean_size": 7.2}}}, {"quantity": "N 1s binding energy from the clean face's vacuum level, in eV", "methods_and_checks": ["Plane-wave PAW DFT in VASP 6.6.1, as the difference of total energies with and without a core hole, corrected on a surface for the hole's periodic images. Each functional takes the same structure, which r²SCAN+rVV10 in our DFT code relaxed, mostly from a learned potential's proposal. Each element's binding energies are tied to one measured line, so the functionals' agreement on their size shows little, and it's their changes between members that test them. The runs have a frozen core, and on our test molecules r²SCAN's 2p shifts of Al, Si, P and S were on average 6 to 7% larger than all-electron PySCF's, by up to 0.6 eV, and some metals' were off by as large a share or more. A small shift whose initial- and final-state parts nearly cancel can be off by a larger one. A member with unlike atoms of an element gives the sort that its note names. Unless the quantity names an element, that atom can be of another element from one member to the next, as the one that binds comes first. Outside metals each face has its own zero, its vacuum level, so a change of binding energy between faces includes that of their potentials, and spectra wouldn't show it as it stands. Members can differ in their site and coverage, and their own records have the known errors."], "members": [{"member": "N₂H₄", "note": "1s of N in H3N2, bonded to H and N, and to Ti of the surface", "r²SCAN": 404.76, "HSE06": 404.87, "PBEsol": 404.81}, {"member": "aniline", "note": "1s of N in C6H6N, bonded to H and C, and to Ti of the surface", "r²SCAN": 402.97, "HSE06": 403.04, "PBEsol": 403.04}], "agreement": {"margin": 0.1, "all methods": {"on_each_member's_sign": {"agree": 2, "disagree": 0}, "on_each_pair's_order": {"agree": 1, "disagree": 0}}, "HSE06 against r²SCAN": {"on_each_member's_sign": {"agree": 2, "disagree": 0}, "on_each_pair's_order": {"agree": 1, "disagree": 0}, "mean_difference": 0.09, "mean_absolute_difference_as_percent_of_the_mean_size": 0.0, "mean_absolute_difference_in_changes_between_members_as_percent_of_their_mean_size": 2.2}, "PBEsol against r²SCAN": {"on_each_member's_sign": {"agree": 2, "disagree": 0}, "on_each_pair's_order": {"agree": 1, "disagree": 0}, "mean_difference": 0.06, "mean_absolute_difference_as_percent_of_the_mean_size": 0.0, "mean_absolute_difference_in_changes_between_members_as_percent_of_their_mean_size": 1.1}}}]}